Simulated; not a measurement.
{"formula": "RbLiTeCl6", "space_group": "P312", "property": "refractive index and optical absorption", "method": {"name": "r²SCAN+rVV10 by independent particles, moved to HSE06's gap, without excitons, local fields, phonons or spin–orbit coupling", "program": "dft", "known_error": "In our tests on 54 crystals with direct gaps over 1.2 eV, it missed the refractive index measured below the gap by 3% on average, while Abbe numbers were about a quarter too high, and absorption near the edge was often only half the measured."}, "notes": ["The onsets share the error of HSE06's gap. In our tests on 150 semiconductors to which it gave 1 to 4 eV, HSE06 missed the measured gap by 0.3 eV on average, and was up to about 1 eV too narrow in ionic ones.", "Coordinates of k are in the reciprocal axes of the conventional cell.", "The remaining notes are on the crystal's structure and ground state.", "The gap of a halide in r²SCAN+rVV10 is typically 25 to 35% too narrow, by our tests.", "With spin–orbit coupling a gap in r²SCAN+rVV10 is usually too narrow, so it needn't be nearer the real one than the gap without."], "caution": "Some of these results are doubtful; see the notes after them.", "structure": {"cell": {"a": 6.586, "c": 7.219}, "sites": [["Rb", "1a", 0, 0, 0], ["Li", "1d", "1/3", "2/3", 0.5], ["Te", "1f", "2/3", "1/3", 0.5], ["Cl", "6l", 0.3683, -0.0004, 0.7033]], "relaxed_in": "r²SCAN+rVV10", "starting_structure": "a calculated one from the Alexandria database"}, "values": {"refractive_index_at_long_wavelengths": 1.92, "electronic_permittivity": 3.69, "refractive_index_at_589_nm": 2.02, "refractive_index_at_589_nm_by_polarisation": {"across c": 2.03, "along c": 2.0}, "birefringence_at_long_wavelengths": 0.021, "birefringence_at_589_nm": 0.029, "abbe_number": 12, "onset_of_direct_absorption_at_1_per_μm_eV": 3.88, "onset_above_band_gap_eV": 0.01, "onset_of_direct_absorption_at_10_per_μm_eV": 3.92, "direct_absorption_at_589_nm_per_μm": 0, "efficiency_of_an_ideal_solar_cell_0.5_μm_thick_by_direct_absorption_percent": 0.1}, "ground_state": {"method": "r²SCAN+rVV10", "program": "dft", "energy_above_hull_meV_per_atom": 42, "magnetic_order": "none"}, "notes_on_the_results": {"notes": ["Every transition is moved up by 0.56 eV, which makes the least direct gap 3.88 eV, as in HSE06. That is also its band gap, to within 0.02 eV.", "The transition across r²SCAN+rVV10's least direct gap, at a point near k = (0.33, 0.33, 0.26), is allowed: its Kane energy 2|p|²/m is 1.14 eV, as a mean over polarisations (1.7 across c and 0.00 along c).", "The polarisations' onsets lie close together: their spread, from where one reaches 1 per μm to where all do, is 0.04 eV.", "Up to 11 eV, the mean ε₂, smoothed by 0.1 eV, has peaks of 11 at 4.2 eV, 2.7 at 5.2 eV and 8.4 at 6.2 eV.", "Spin–orbit coupling, which is left out, narrows the least direct gap by 0.38 eV, and may move the onsets by as much."]}, "run_times": {"this_property": ["HSE06 single point with band energies (9 atoms, 3×3×3 k-mesh, bands at 5 k-points): 13 s on 16 vCPUs (AMD EPYC).", "r²SCAN+rVV10 single point with independent-particle optics (9 atoms, 81 k-points, 83 bands, k·p interpolation between the k-points): 31 s on 4 vCPUs (Intel Xeon).", "r²SCAN+rVV10 single point with independent-particle optics (9 atoms, 81 k-points, 1 k-point for the optics, 21 empty bands): 22 s on 4 vCPUs (Intel Xeon).", "Together these used 7.0 vCPU-minutes."]}}